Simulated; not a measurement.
{"formula": "Fe5Si", "space_group": "P4/mmm", "property": "plasma frequency and Fermi velocity", "method": {"name": "r²SCAN", "program": "The DFT code and BoltzTraP2 26.3.1", "known_error": "In our tests on 28 metals, its plasma frequencies missed the measured ones by 13% in the median and were mostly too high, most of all in the magnets Fe and FeSn, at 1.7 and 2.6 times the measured."}, "notes": ["BoltzTraP2 interpolated the bands from 276 irreducible k-points. The sums over the Fermi surface are at 300 K, without spin–orbit coupling. The plasma frequency is Drude's, unscreened. All electrons are taken to have one mean free path λ, which isn't calculated. Correlations that make electrons heavier are left out.", "These are the figures of the magnetic order that is given, and can change much with that order.", "The remaining notes are on the crystal's structure and ground state.", "r²SCAN puts the magnetic metals Cr, Fe and Co too low in energy beside many of their compounds, so one that has been made can seem unstable, most of all where that element is among its competing phases.", "r²SCAN can give a metal moments that are too large, or that the real one lacks, and can choose the wrong order."], "caution": "The crystal's structure or ground state is in some doubt; see the notes after the results.", "values": {"plasma_frequency_eV": 4.52, "rms_fermi_velocity_1e5_m_per_s": 4.31, "resistivity_times_mean_free_path_1e-16_ohm_m2": 12.1, "lowest_plasma_frequency_eV": 4.12, "highest_plasma_frequency_eV": 4.7, "resistivity_times_mean_free_path_along_best_axis_1e-16_ohm_m2": 12.0, "resistivity_times_mean_free_path_along_worst_axis_1e-16_ohm_m2": 12.3, "spin_polarisation_of_current_percent": 59}, "structure": {"cell": {"a": 2.952, "c": 7.942}, "sites": [["Fe", "1a", 0, 0, 0], ["Fe", "2g", 0, 0, 0.3433], ["Fe", "2h", 0.5, 0.5, 0.1739], ["Si", "1d", 0.5, 0.5, 0.5]], "relaxed_in": "r²SCAN", "starting_structure": "a calculated one from the Alexandria database"}, "ground_state": {"method": "r²SCAN", "program": "dft", "energy_above_hull_meV_per_atom": 55, "magnetic_order": "ferromagnetic", "kind_of_order_is_decided_in_this_method": false}, "notes_on_the_results": {"notes": ["The plasma frequency is 4.70 eV in the ab plane and 4.12 along c, with a root mean square of 4.52.", "The resistivity times λ is 12.0 × 10⁻¹⁶ Ω m² in the ab plane and 12.3 along c, with a harmonic mean of 12.1.", "The mean plasma frequency is 4.02 eV for the majority spin and 2.05 eV for the minority spin, which add in squares. In these sums the two spins have 0.19 and 0.29 states per eV and atom, with root-mean-square velocities of 6.10 and 2.53 × 10⁵ m/s. With one relaxation time, the current's spin polarisation is 59%, in favour of the majority spin.", "The remaining notes are on the crystal's structure and ground state.", "Another structure of this formula, one from Alexandria in space group P-3m1, lies 54 meV per atom below the crystal.", "The magnetic order is undecided, since the lowest states are too close to rank with confidence."]}, "run_times": {"this_property": ["r²SCAN single point with band energies (6 atoms, 1,296 k-points, bands at 105 k-points, spin-polarised): 21 s on 4 vCPUs (AMD EPYC).", "r²SCAN single point with band energies, 2 runs (6 atoms, 1,296 k-points, spin-polarised): 11 s (bands at 276 k-points) and 13 s (bands at 320 k-points) on 16 vCPUs (AMD EPYC).", "BoltzTraP2, band interpolation and Boltzmann transport, 2 runs (6 atoms, 15 bands): 18 s (105 irreducible k-points) and 22 s (276 irreducible k-points) on 4 vCPUs (Intel Xeon).", "Together these used 10 vCPU-minutes."]}}